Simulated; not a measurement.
{"material": "amorphous SiO₂/largely crystalline HfO₂ with an oxide layer of Te, at 10.9×10¹⁴ cations/cm²", "family": "thinner and thicker dipole layers between amorphous silica and largely crystalline hafnia", "design": {"dopant": "Te", "codopant": null, "share": 50, "cations": 12}, "added_cations_1e14_per_cm2": {"Te": 10.88}, "method": "Learned potentials made this structure. NEP89 quenched the two films, and PET-MAD relaxed them, and then, with every mass set to 25 u, melted the middle of the stack at 5000 K, held it at 3200 K for 4.5 ps, cooled it to 1400 K in 9 ps and then to 100 K, and relaxed it. r²SCAN at 500 eV (PAW, Γ point, dipole correction) then relaxed it for up to 12 steps, towards 0.12 eV/Å. Atoms tagged 0 stayed where the potentials put them, and those tagged 2 moved as one body. The undoped stacks' and crystalline oxides' values were calculated beforehand in the DFT code, with the same PAW files. A threshold shift is the vacuum step of a blank, which is the same stack with a layer of HfO₂, less this stack's. The blank's layer has as many cations as this one. What HSE06 adds to the blank is taken from a blank with eight. No cell was tested for whether bonds still join the silica to the hafnia.", "check_against_measurements": "At this dose the method failed its check. With La, Al and Y, mean shifts from the blank were 0.37 V off, where predicting no shift gives 0.29, though the three came out in the measured order. From the stack with no layer, which wasn't the check's zero, they were 0.20 V off. The measured values were interpolated or scaled from other doses, and the other elements and quantities are unchecked at this one. No measured shift was compared for Te.", "limits": "There is no silicon channel, gate metal or fixed charge, and the layer was put at the interface by hand. The potentials have no explicit long-range electrostatics. PET-MAD's energies favour large dipoles more than r²SCAN's do, so it probably exaggerates differences between layers. The slab's free faces can set its gap. The melt's height is fixed by an assumed volume for each oxide, which the added thickness mostly repeats.", "note": "This is one small glass. Its step scatters from glass to glass by 0.6 to 1.2 V, depending on the layer, so only the mean of many is a prediction. A state's shares are as the DFT code divides it among the atoms, and another division would give other shares.", "zero_of_the_shifts": "The blank only adds HfO₂ to HfO₂, which should shift nothing, yet its vacuum step lies 0.41 ± 0.05 V from that of the stack with no layer, for an unknown cause. So the zero of these shifts is unsure by about that much, and those from the blank were mostly more negative than the measured ones.", "threshold_shift_of_all_cells_V": {"mean": -0.941, "standard_error": 0.08, "cells": 128, "mean_from_the_stack_with_no_layer": -0.531}, "r2SCAN": {"vacuum_step_hafnia_less_silica_eV": -0.843, "slab_gap_eV": 3.237, "highest_filled_state_shares": {"O": 0.74, "Si": 0.0, "Hf": 0.01, "Te": 0.25}, "lowest_empty_state_shares": {"O": 0.42, "Si": 0.02, "Hf": 0.0, "Te": 0.56}, "threshold_shift_V": -0.935, "largest_force_left_eV_per_angstrom": 0.091, "dopants": {"Te": {"effective_coordination_number": 3.28, "oxygen_bond_angstrom": 1.932, "share_of_its_oxygens_on_Si": 0.41, "share_of_its_oxygens_on_Hf": 0.24}}, "Si_O_Si_bridges": 40, "oxygens_on_one_Si": 16, "O_O_bonds": 0}, "structure_from_the_learned_potentials": {"cell_angstrom": [10.5, 10.5, 32.0], "elements": "O O O Si O O Si Si O O O O O O Si O O Si Si O O O Si O O Si Si Si Si O O O Si Si O O O O O O O O O Si O Si O O O O O O Si Si Si O Si O Si O Si O O Si O Si Si O O O O O O O Hf O O O Hf O O O Hf O O O O Hf Hf Hf O Hf Hf Hf O Hf Hf O Hf O Hf Hf O O O Hf Hf O O O O O Hf O O O Hf O O O Hf Hf O Hf O Hf Hf O O O O O O O O O Hf O O O O O O O O O Te Te O Te O Te O O O Te O O O Te O O Te O O O O O O O Te Te O O O O Te Te O Te", "tags": "001010111011001110000110000011110101011110001100110011000111111100001100212122211211121222112121112111212212211112122212222121111112221122221212111111111111111111111111111111111111", "positions_angstrom": [[1.993, 1.491, 8.992], [4.124, 2.274, 7.595], [6.869, 9.916, 20.736], [9.264, 4.665, 6.071], [8.38, 8.881, 10.568], [5.684, 2.677, 5.564], [4.598, 10.088, 9.612], [3.599, 5.872, 12.05], [7.584, 0.816, 10.525], [8.797, 4.752, 7.625], [6.942, 8.655, 12.897], [0.822, 5.674, 9.738], [2.145, 7.383, 8.055], [10.11, 0.345, 8.747], [6.44, 5.303, 10.916], [1.089, 0.078, 14.187], [3.681, 3.415, 9.841], [0.971, 0.713, 7.985], [4.201, 2.12, 5.989], [4.209, 0.537, 5.627], [8.827, 8.846, 6.08], [3.53, 2.274, 12.164], [7.458, 9.902, 9.677], [0.707, 1.694, 6.702], [6.186, 9.282, 6.06], [2.077, 8.446, 6.822], [9.853, 7.606, 6.39], [4.667, 9.713, 6.448], [4.485, 2.464, 10.897], [3.339, 7.073, 10.991], [7.536, 4.784, 11.983], [6.757, 4.678, 9.434], [0.854, 7.152, 9.02], [8.848, 5.401, 12.676], [7.365, 2.613, 7.694], [3.765, 3.487, 14.753], [4.688, 10.034, 8.036], [3.252, 9.502, 10.215], [4.323, 6.81, 16.546], [0.988, 8.189, 10.267], [2.175, 8.854, 12.527], [10.065, 7.369, 8.017], [2.804, 2.816, 5.416], [7.881, 3.848, 8.612], [4.684, 1.089, 10.116], [7.185, 1.746, 11.875], [1.689, 9.894, 7.427], [1.978, 3.761, 7.693], [6.934, 1.441, 22.243], [6.698, 6.902, 10.844], [3.549, 8.567, 6.147], [7.71, 10.076, 8.084], [2.424, 8.395, 11.006], [0.934, 4.701, 11.037], [2.926, 2.761, 8.562], [8.186, 3.61, 5.398], [1.425, 3.113, 6.308], [5.972, 9.359, 10.055], [5.707, 0.83, 14.593], [6.562, 1.078, 13.224], [7.696, 7.88, 11.654], [0.306, 3.321, 15.319], [8.689, 2.274, 12.176], [0.53, 6.597, 18.358], [9.304, 6.249, 5.654], [7.235, 2.443, 6.072], [7.643, 9.903, 6.473], [7.726, 0.898, 5.782], [8.928, 3.176, 9.675], [2.293, 4.909, 11.899], [0.268, 4.088, 5.737], [0.856, 7.983, 5.839], [8.34, 4.861, 26.55], [9.642, 10.115, 21.18], [1.796, 3.108, 26.174], [0.078, 5.209, 19.058], [8.338, 1.362, 26.545], [0.324, 10.11, 24.788], [9.711, 8.359, 25.075], [0.632, 1.689, 19.313], [1.773, 1.264, 22.652], [0.322, 3.111, 24.787], [5.61, 8.395, 21.102], [4.382, 10.228, 20.836], [9.42, 3.019, 20.919], [3.047, 10.116, 24.591], [4.299, 8.424, 22.857], [1.797, 10.11, 26.176], [1.797, 6.608, 26.17], [7.047, 6.609, 26.178], [10.091, 9.803, 18.514], [3.108, 2.936, 22.474], [4.463, 8.361, 25.072], [3.025, 10.173, 22.355], [3.091, 8.361, 26.542], [0.271, 1.402, 21.354], [8.04, 6.625, 22.456], [1.6, 6.168, 17.198], [7.043, 3.109, 26.174], [4.509, 2.962, 21.028], [8.028, 3.14, 22.443], [0.029, 4.867, 21.051], [0.648, 1.36, 26.602], [1.308, 6.202, 21.735], [3.091, 4.859, 26.54], [9.71, 1.36, 25.075], [5.807, 1.258, 20.49], [5.9, 8.363, 26.602], [5.573, 3.108, 24.784], [9.476, 8.309, 22.963], [9.413, 1.435, 22.97], [7.742, 7.668, 15.637], [8.079, 10.117, 22.429], [3.049, 6.611, 24.586], [9.39, 6.726, 20.963], [5.575, 6.611, 24.788], [4.458, 1.359, 25.074], [0.65, 4.862, 26.6], [9.418, 4.84, 22.865], [8.298, 10.11, 24.591], [7.046, 10.11, 26.174], [9.709, 4.86, 25.075], [8.341, 8.36, 26.548], [5.466, 4.88, 21.045], [0.65, 8.357, 26.601], [2.972, 6.78, 22.525], [0.256, 8.328, 21.255], [4.111, 6.69, 20.883], [1.103, 1.065, 16.721], [1.546, 10.161, 20.633], [6.818, 4.772, 22.654], [8.297, 6.61, 24.592], [0.325, 6.609, 24.78], [5.898, 4.859, 26.599], [4.23, 1.288, 23.011], [1.437, 3.433, 21.455], [4.462, 4.859, 25.07], [5.897, 1.359, 26.601], [3.044, 3.105, 24.587], [3.089, 1.361, 26.55], [3.988, 4.878, 22.811], [8.295, 3.113, 24.59], [6.963, 8.381, 22.7], [5.577, 10.111, 24.782], [9.68, 9.629, 15.84], [3.774, 6.419, 13.554], [2.851, 2.148, 13.938], [9.89, 1.798, 10.551], [4.971, 1.703, 18.529], [9.968, 4.985, 15.643], [6.899, 3.654, 17.56], [1.34, 0.133, 18.567], [6.031, 2.773, 11.343], [5.4, 8.064, 18.961], [1.786, 8.513, 22.564], [6.251, 8.076, 14.64], [10.219, 4.906, 12.06], [0.83, 3.107, 10.695], [6.949, 3.504, 20.389], [8.247, 2.906, 18.812], [6.64, 6.592, 20.938], [8.663, 4.957, 14.232], [10.056, 1.354, 15.668], [0.631, 6.014, 14.615], [2.269, 8.117, 15.214], [7.518, 1.27, 19.254], [4.936, 5.112, 11.493], [6.184, 9.889, 15.228], [4.11, 0.701, 14.295], [8.836, 7.012, 12.421], [5.17, 2.976, 17.19], [4.063, 6.806, 18.592], [4.934, 5.137, 18.943], [8.871, 1.809, 17.048], [1.036, 7.7, 19.407], [6.0, 1.882, 15.777], [2.751, 6.211, 15.428], [0.896, 8.773, 13.971], [9.74, 7.235, 17.466], [8.813, 8.901, 17.328]]}, "structure_after_r2SCAN": {"cell_angstrom": [10.5, 10.5, 32.0], "elements": "O O O Si O O Si Si O O O O O O Si O O Si Si O O O Si O O Si Si Si Si O O O Si Si O O O O O O O O O Si O Si O O O O O O Si Si Si O Si O Si O Si O O Si O Si Si O O O O O O O Hf O O O Hf O O O Hf O O O O Hf Hf Hf O Hf Hf Hf O Hf Hf O Hf O Hf Hf O O O Hf Hf O O O O O Hf O O O Hf O O O Hf Hf O Hf O Hf Hf O O O O O O O O O Hf O O O O O O O O O Te Te O Te O Te O O O Te O O O Te O O Te O O O O O O O Te Te O O O O Te Te O Te", "tags": "001010111011001110000110000011110101011110001100110011000111111100001100212122211211121222112121112111212212211112122212222121111112221122221212111111111111111111111111111111111111", "positions_angstrom": [[1.993, 1.491, 8.992], [4.124, 2.274, 7.595], [7.21, 10.349, 20.475], [9.264, 4.665, 6.071], [8.436, 8.893, 10.493], [5.684, 2.677, 5.564], [4.622, 10.13, 9.61], [3.666, 5.954, 11.967], [7.653, 0.838, 10.514], [8.797, 4.752, 7.625], [7.125, 8.812, 12.864], [0.829, 5.688, 9.747], [2.145, 7.383, 8.055], [10.11, 0.345, 8.747], [6.491, 5.358, 10.915], [1.291, 0.296, 13.921], [3.686, 3.441, 9.821], [0.971, 0.713, 7.985], [4.201, 2.12, 5.989], [4.209, 0.537, 5.627], [8.827, 8.846, 6.08], [3.704, 2.394, 12.213], [7.488, 9.93, 9.671], [0.707, 1.694, 6.702], [6.186, 9.282, 6.06], [2.077, 8.446, 6.822], [9.853, 7.606, 6.39], [4.667, 9.713, 6.448], [4.547, 2.532, 10.87], [3.361, 7.09, 10.849], [7.582, 4.841, 11.992], [6.814, 4.747, 9.426], [0.854, 7.152, 9.02], [8.904, 5.469, 12.664], [7.365, 2.613, 7.694], [3.975, 3.685, 14.735], [4.688, 10.034, 8.036], [3.256, 9.544, 10.156], [4.558, 7.115, 16.306], [0.989, 8.213, 10.238], [2.252, 8.845, 12.451], [10.065, 7.369, 8.017], [2.804, 2.816, 5.416], [7.881, 3.848, 8.612], [4.687, 1.128, 10.125], [7.241, 1.813, 11.815], [1.689, 9.894, 7.427], [1.978, 3.761, 7.693], [7.28, 1.882, 21.979], [6.721, 6.963, 10.895], [3.549, 8.567, 6.147], [7.71, 10.076, 8.084], [2.449, 8.414, 10.925], [0.985, 4.738, 11.06], [2.926, 2.761, 8.562], [8.186, 3.61, 5.398], [1.425, 3.113, 6.308], [5.996, 9.418, 10.076], [5.813, 1.0, 14.576], [6.576, 1.19, 13.152], [7.773, 7.947, 11.63], [0.524, 3.663, 15.116], [8.741, 2.338, 12.138], [0.817, 7.021, 18.16], [9.304, 6.249, 5.654], [7.235, 2.443, 6.072], [7.643, 9.903, 6.473], [7.726, 0.898, 5.782], [8.959, 3.171, 9.644], [2.348, 4.985, 11.907], [0.268, 4.088, 5.737], [0.856, 7.983, 5.839], [8.684, 5.302, 26.288], [9.977, 10.553, 20.922], [2.139, 3.549, 25.912], [0.363, 5.631, 18.847], [8.681, 1.802, 26.283], [0.668, 10.55, 24.526], [10.054, 8.799, 24.813], [0.967, 2.092, 19.023], [2.121, 1.698, 22.377], [0.666, 3.551, 24.524], [5.961, 8.832, 20.841], [4.714, 10.65, 20.57], [9.752, 3.452, 20.655], [3.391, 10.557, 24.328], [4.648, 8.86, 22.591], [2.14, 10.55, 25.914], [2.14, 7.048, 25.908], [7.391, 7.049, 25.916], [10.377, 10.223, 18.268], [3.453, 3.374, 22.217], [4.806, 8.802, 24.81], [3.372, 10.607, 22.098], [3.434, 8.802, 26.28], [0.621, 1.847, 21.081], [8.375, 7.062, 22.203], [1.91, 6.552, 17.053], [7.387, 3.549, 25.912], [4.864, 3.404, 20.786], [8.37, 3.576, 22.194], [0.376, 5.294, 20.818], [0.991, 1.801, 26.34], [1.657, 6.634, 21.485], [3.434, 5.299, 26.278], [10.054, 1.8, 24.812], [6.126, 1.678, 20.24], [6.243, 8.804, 26.34], [5.916, 3.549, 24.522], [9.814, 8.754, 22.707], [9.765, 1.877, 22.7], [7.98, 7.978, 15.613], [8.421, 10.56, 22.17], [3.393, 7.051, 24.324], [9.723, 7.168, 20.721], [5.918, 7.052, 24.526], [4.801, 1.799, 24.812], [0.993, 5.303, 26.338], [9.761, 5.276, 22.609], [8.642, 10.55, 24.329], [7.389, 10.55, 25.912], [10.052, 5.3, 24.813], [8.684, 8.8, 26.286], [5.802, 5.32, 20.794], [0.993, 8.797, 26.339], [3.313, 7.22, 22.276], [0.595, 8.768, 21.026], [4.441, 7.136, 20.617], [1.351, 1.404, 16.429], [1.873, 10.592, 20.367], [7.157, 5.209, 22.4], [8.641, 7.05, 24.33], [0.668, 7.049, 24.518], [6.242, 5.3, 26.337], [4.578, 1.723, 22.737], [1.782, 3.856, 21.19], [4.805, 5.3, 24.808], [6.24, 1.799, 26.339], [3.387, 3.546, 24.325], [3.433, 1.802, 26.288], [4.331, 5.322, 22.545], [8.638, 3.554, 24.328], [7.304, 8.821, 22.438], [5.92, 10.551, 24.52], [9.78, 10.034, 15.653], [3.933, 6.598, 13.413], [2.992, 2.365, 13.974], [9.947, 1.839, 10.554], [5.224, 2.115, 18.34], [10.136, 5.263, 15.559], [7.165, 4.033, 17.298], [1.627, 0.512, 18.307], [6.124, 2.839, 11.207], [5.707, 8.476, 18.685], [2.136, 8.95, 22.316], [6.463, 8.253, 14.62], [10.268, 4.916, 12.085], [0.883, 3.153, 10.682], [7.292, 3.965, 20.126], [8.537, 3.376, 18.566], [6.98, 7.03, 20.683], [8.739, 5.134, 14.247], [10.27, 1.71, 15.438], [0.714, 6.336, 14.516], [2.447, 8.401, 15.067], [7.841, 1.734, 19.014], [4.973, 5.135, 11.425], [6.28, 10.053, 15.188], [4.198, 0.914, 14.405], [8.923, 7.065, 12.353], [5.442, 3.333, 16.967], [4.361, 7.225, 18.393], [5.246, 5.575, 18.709], [9.162, 2.25, 16.814], [1.345, 8.141, 19.179], [6.24, 2.104, 15.674], [2.947, 6.511, 15.298], [1.012, 9.001, 13.886], [10.056, 7.656, 17.252], [9.046, 9.271, 17.186]]}, "run_times": ["melt and quench of 2 cells with the learned potential PET-MAD, 64 runs (180 atoms): 2,871 to 10,060 s each on 4 vCPUs (AMD EPYC, Intel Xeon).", "r²SCAN relaxation, 128 runs (180 atoms): 181 to 1,734 s each on 16 vCPUs (AMD EPYC, Intel Xeon).", "HSE06 single point, 4 runs (180 atoms): 1,315 to 2,470 s each on 16 vCPUs (Intel Xeon)."]}